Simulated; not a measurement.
{"title": "HBr breaking its H–Br bond, on bare Ag(111)", "sort": "an etchant's dissociation", "process": "chemical etching, by neutral molecules or atoms in a vacuum, with no ions, light or solvent", "equation": "the surface + HBr(g) → Br (on 3 Ag) + H (on 3 Ag)", "notation": "A star marks an atom that is bound to the rest of the solid, a dot a dangling bond, and (g) one molecule or atom in the gas.", "surface": "bare Ag(111).", "molecules": ["HBr, hydrogen bromide"], "series": [{"series": "A molecule breaks one of its bonds on a bare surface (the surface: bare Ag(111))", "what_changes": "the etchant", "here": "HBr"}, {"series": "A molecule breaks one of its bonds on a bare surface (the etchant: HBr)", "what_changes": "the surface and its site", "here": "bare Ag(111)"}], "method": {"slab": "The slab was cut from the bulk crystal, with 4 atomic layers. The lowest 2 are held at the bulk's places. For this record DFT relaxed all but the 32 held atoms of the slab's 64 (Ag₆₄), in a periodic cell of 11.53 by 11.53 Å at 120° (1.15 nm²) that is 22.5 Å high.", "dft": "Plane-wave PAW DFT, with a cutoff of 510 eV (around which the plane waves fade out), a 4×4 mesh of k-points shifted from Γ by 0.5 and 0.5 of a step, Gaussian smearing of 0.2 eV and a dipole correction. Each gas is one molecule in a box, at the same cutoff. Structures were converged on r²SCAN+rVV10's own forces, to 0.03 eV/Å unless a doubt says otherwise, by our optimiser, in which a learned potential only chooses the next point. Each energy is then a single point with a search for lower electronic states, magnetic ones included. The values in rev-vdW-DF2 and RPBE are such single points on r²SCAN+rVV10's structures, and not those methods' own minima or saddles. RPBE has no dispersion term, so can put a state that dispersion binds, as it does a large adsorbed molecule, far too high.", "search": "Paths were searched with the potential PET-MAD (PET-MAD-S 1.6, learned from r²SCAN without spin), with D3(BJ) added. From 1 choice of reacting atoms it relaxed 101 poses with the bonds half made, tried to climb from 7 of them to saddles, and drove the bonds from 10 other starts, and found 17 paths, repeats included. 4 of the lowest paths were then tried in DFT. The record gives one that runs downhill from the gas if there is one, and otherwise the lowest, preferring those without side reactions. Each saddle has a negative curvature in DFT, and was followed down on both sides. A lower path, or another reaction altogether, may exist. Any barrier between the gas and the path's start wasn't searched for in DFT. Beside those counts, a second search from 26 new starts, with another learned potential, offered DFT two further paths. The path that is given came from it. The lowest product was sought from poses of the whole gas, and then by 399 relaxations in another learned potential, with the fragments set down at random sites or as in like cases' products. DFT relaxed 4 of the forms that those searches gave. The times that are listed leave out those searches' runs on the potentials.", "zero_point_terms": "They are harmonic, from the vibrations of 4 atoms at and around the reacting bonds, with all the others held.", "warnings": "The optimiser's points go through the program's interface for dynamics, which can warn of a trajectory's energy whenever the search jumps to an unrelated structure. A real change of electronic state at a given structure shows against its single point, and is then listed as a doubt."}, "known_errors": ["This sort of step hasn't been checked against measurements. Where 17 saddles from the same search were set against experiments, mostly for small molecules on silicon and metals, r²SCAN+rVV10's energy from the gas was off by 0.38 eV on average (70% of their mean size), and too low in 16. In a related check of 14 measured bonds of H, O, Cl and I atoms to metals, r²SCAN+rVV10 overbound by a mean 12% (28% in the four with a halogen), where RPBE erred by 5%.", "In a random 44 steps with a whole barrier, a harder search from another seed moved that by a mean 0.04 eV (3%), and lowered no highest saddle by over 0.05 eV, but in two it found only a barrier 0.3 or 0.5 eV (5 or 48%) higher. Of eight with a partial or stray path, it lowered one by 1.05 eV (75% of those barriers' mean). Of 11 with no barrier, it gave a saddle in one. ", "Energies are electronic ones, extrapolated to no smearing, with no zero-point, thermal or entropy terms and no spin–orbit coupling. They hold for this slab and coverage, and the slab's size wasn't varied for this case."], "reacting_bonds": {"mechanism_searched": "One H–Br bond parts. The halves were drawn towards open atoms of the surface, but are free to end anywhere, or to part further.", "site_and_mechanism": "with Br drawn to Ag and H to Ag", "bonds_to_break": ["Br65–H66"], "pairs_that_the_search_drew_together": ["Ag49–Br65", "Ag50–H66"]}, "outcome": "One saddle was found on the path. The lowest product found is another form of Br (on 3 Ag) + H (on 3 Ag).", "values": [{"quantity": "barrier", "definition": "The energy of the saddle less that of the path's start.", "eV": {"r²SCAN+rVV10": 0.16, "rev-vdW-DF2": 0.22, "RPBE": 0.39}, "agreement": "The slab's 2 methods with dispersion span 0.06 eV, or 38% of r²SCAN+rVV10's value.", "zero_point_term_to_add_eV": {"r²SCAN+rVV10": -0.09}}, {"quantity": "saddle's energy from the gas", "definition": "The energy of the saddle less that of the reactants apart. It's negative where the saddle lies below the gas's level.", "eV": {"r²SCAN+rVV10": -0.13, "rev-vdW-DF2": 0.01, "RPBE": 0.52}, "agreement": "The slab's 2 methods with dispersion lie on both sides of zero, and span 0.14 eV, or 108% of r²SCAN+rVV10's value. RPBE, without dispersion, has the opposite sign to r²SCAN+rVV10.", "zero_point_term_to_add_eV": {"r²SCAN+rVV10": -0.11}}, {"quantity": "reverse barrier", "definition": "The energy of the saddle less that of the path's end.", "eV": {"r²SCAN+rVV10": 1.15, "rev-vdW-DF2": 0.93, "RPBE": 0.84}, "agreement": "The slab's 2 methods with dispersion span 0.22 eV, or 19% of r²SCAN+rVV10's value.", "zero_point_term_to_add_eV": {"r²SCAN+rVV10": -0.11}}, {"quantity": "largest rise", "definition": "Each method's own largest rise from one state to a later one, between the reactants and the products, among the states that it calculated. In r²SCAN+rVV10 it's from the path's start to the saddle.", "eV": {"r²SCAN+rVV10": 0.16, "rev-vdW-DF2": 0.22, "RPBE": 0.52}, "agreement": "The slab's 2 methods with dispersion span 0.06 eV, or 38% of r²SCAN+rVV10's value.", "zero_point_term_to_add_eV": {"r²SCAN+rVV10": -0.09}}, {"quantity": "adsorption energy", "definition": "The energy of the path's start less that of the reactants apart. It's negative where the gas binds, before it reacts. Only places near the reacting sites were searched.", "eV": {"r²SCAN+rVV10": -0.3, "rev-vdW-DF2": -0.21, "RPBE": 0.13}, "agreement": "The slab's 2 methods with dispersion agree on the sign, and span 0.09 eV, or 30% of r²SCAN+rVV10's value. RPBE, without dispersion, has the opposite sign to r²SCAN+rVV10.", "zero_point_term_to_add_eV": {"r²SCAN+rVV10": -0.02}}, {"quantity": "reaction energy", "definition": "The energy of the path's end less that of the reactants apart. It's negative where the step releases energy. The product is the minimum in which this path ends, and may not be the lowest.", "eV": {"r²SCAN+rVV10": -1.28, "rev-vdW-DF2": -0.92, "RPBE": -0.32}, "agreement": "The slab's 2 methods with dispersion agree on the sign, and span 0.36 eV, or 28% of r²SCAN+rVV10's value. RPBE, without dispersion, has the same sign as r²SCAN+rVV10.", "zero_point_term_to_add_eV": {"r²SCAN+rVV10": 0.0}}, {"quantity": "reaction energy to the lowest product found", "definition": "The energy of the same bond's splitting, to the lowest product of a separate search over sites and conformers, which a learned potential proposed and DFT relaxed. No path to that product was calculated. This case's series take this value. In it Br65 is bonded to Ag49, Ag52 and Ag64; H66 is bonded to Ag50, Ag61 and Ag62.", "eV": {"r²SCAN+rVV10": -1.34, "rev-vdW-DF2": -0.99, "RPBE": -0.41}, "agreement": "The slab's 2 methods with dispersion agree on the sign, and span 0.35 eV, or 26% of r²SCAN+rVV10's value. RPBE, without dispersion, has the same sign as r²SCAN+rVV10."}], "rate_constants": {"about": "log₁₀ of rates in s⁻¹ over one saddle at one site, by harmonic transition-state theory. Each takes its method's energies, and r²SCAN+rVV10's quantum vibrations of the atoms that the zero-point terms cover, with those under 50 cm⁻¹ raised to that. The spread is that of the methods with dispersion. It isn't the whole error, since tunnelling, other paths, anharmonic motion and the other atoms' entropy are left out. None is given where a barrier is too low for the theory, or from a molecule that the method binds by under 3kT. They haven't been checked against measurements, and aren't rates of growth or etching.", "tables": [{"of": "From the gas over the saddle. It's for a free site and an ideal gas at 1 Torr, and holds while adsorbed molecules mostly desorb again. None is given where they would mostly fill the site.", "rates": [{"celsius": 25, "log10_per_second": {"r²SCAN+rVV10": null, "rev-vdW-DF2": 4.6, "RPBE": -4.1}}, {"celsius": 250, "log10_per_second": {"r²SCAN+rVV10": null, "rev-vdW-DF2": 4.2, "RPBE": -0.7}}, {"celsius": 600, "log10_per_second": {"r²SCAN+rVV10": null, "rev-vdW-DF2": 4.2, "RPBE": 1.2}}]}, {"of": "From the path's start over the saddle. The molecule can desorb instead, so this doesn't rank gases by how readily they react.", "rates": [{"celsius": 25, "log10_per_second": {"r²SCAN+rVV10": 10.7, "rev-vdW-DF2": 9.7, "RPBE": null}, "spread_in_decades": 1.0}, {"celsius": 250, "log10_per_second": {"r²SCAN+rVV10": 11.3, "rev-vdW-DF2": 10.8, "RPBE": null}, "spread_in_decades": 0.5}, {"celsius": 600, "log10_per_second": {"r²SCAN+rVV10": 11.7, "rev-vdW-DF2": 11.4, "RPBE": null}, "spread_in_decades": 0.3}]}, {"of": "Backwards from the path's end over the saddle.", "rates": [{"celsius": 25, "log10_per_second": {"r²SCAN+rVV10": -4.5, "rev-vdW-DF2": -0.9, "RPBE": 0.6}, "spread_in_decades": 3.6}, {"celsius": 250, "log10_per_second": {"r²SCAN+rVV10": 3.4, "rev-vdW-DF2": 5.5, "RPBE": 6.4}, "spread_in_decades": 2.1}, {"celsius": 600, "log10_per_second": {"r²SCAN+rVV10": 7.7, "rev-vdW-DF2": 9.0, "RPBE": 9.5}, "spread_in_decades": 1.3}]}]}, "states": {"about": "All of these are r²SCAN+rVV10's, unless a key names another method. An atom's number is its place in the cell, and a bonded neighbour is any atom within about 1.3 times the sum of the covalent radii, which at a saddle can be a mere contact. Energies count from the surface before the step, with any arriving gas far away. An imaginary wavenumber is from DFT's curvature along a direction that the optimiser's model gave, so its size is a lower limit. Stiff vibrations are the harmonic ones above 1300 cm⁻¹, of the atoms around the reacting bonds alone. Where a molecule has no bound empty level, its LUMO is a state of its box. A d band's centre is taken from 10 eV below the Fermi level to 5 eV above. The dipole is the whole cell's, and is positive where its positive end is on top.", "in_order": [{"state": "the surface before the step", "is": "a minimum", "bonded_neighbours_Å": {"Ag49": "9 Ag at 2.88 to 2.88", "Ag50": "9 Ag at 2.87 to 2.88"}, "bader_charges_e": {"Ag49": -0.02, "Ag50": -0.02}, "work_function_eV": 4.51, "d_band_centres_from_the_fermi_level_eV": {"Ag49": -4.42, "Ag50": -4.42}, "dipole_e_Å": 0.0}, {"state": "the arriving gas", "is": "a molecule of HBr", "lengths_Å": {"Br65–H66": 1.42}, "stiff_vibrations_per_cm": [2637], "bonded_neighbours_Å": {"Br65": "H66 1.42", "H66": "Br65 1.42"}, "bader_charges_e": {"Br65": -0.13, "H66": 0.13}, "homo_lumo_gap_eV": {"r²SCAN+rVV10": 6.8}}, {"state": "the path's start", "is": "a minimum", "energy_eV": -0.3, "lengths_Å": {"Br65–H66": 1.47, "Ag49–Br65": 3.56, "Ag50–H66": 2.4}, "stiff_vibrations_per_cm": [2006], "bonded_neighbours_Å": {"Ag49": "9 Ag at 2.87 to 2.90", "Ag50": "9 Ag at 2.87 to 2.89", "Br65": "H66 1.47", "H66": "Br65 1.47"}, "bader_charges_e": {"Ag49": 0.01, "Ag50": -0.04, "Br65": -0.21, "H66": 0.11, "sum over the atoms from the gas": -0.09}, "work_function_eV": 4.67, "dipole_e_Å": -0.1}, {"state": "the saddle", "is": "a saddle", "energy_eV": -0.13, "lengths_Å": {"Br65–H66": 1.76, "Ag49–Br65": 3.02, "Ag50–H66": 2.03}, "imaginary_wavenumber_per_cm": 690, "bonded_neighbours_Å": {"Ag49": "9 Ag at 2.84 to 2.99, Br65 3.02", "Ag50": "H66 2.03, 9 Ag at 2.88 to 2.91", "Br65": "H66 1.76, Ag49 3.02, Ag54 3.02", "H66": "Br65 1.76, Ag50 2.03"}, "bader_charges_e": {"Ag49": 0.08, "Ag50": -0.02, "Br65": -0.35, "H66": 0.05, "sum over the atoms from the gas": -0.3}, "work_function_eV": 4.76, "dipole_e_Å": -0.15, "other_bonds_since_the_reactants": "Ag54–Br65 formed"}, {"state": "the path's end", "is": "a minimum", "energy_eV": -1.28, "lengths_Å": {"Br65–H66": 3.54, "Ag49–Br65": 4.17, "Ag50–H66": 1.86}, "bonded_neighbours_Å": {"Ag49": "H66 1.91, 9 Ag at 2.85 to 2.93", "Ag50": "H66 1.86, 9 Ag at 2.84 to 2.94", "Br65": "Ag58 2.69, Ag53 2.71, Ag54 2.92", "H66": "Ag50 1.86, Ag49 1.91, Ag54 1.97"}, "bader_charges_e": {"Ag49": 0.08, "Ag50": 0.07, "Br65": -0.47, "H66": -0.23, "sum over the atoms from the gas": -0.71}, "work_function_eV": 4.83, "dipole_e_Å": -0.19, "other_bonds_since_the_reactants": "Ag49–H66, Ag53–Br65, Ag54–Br65, Ag54–H66 and Ag58–Br65 formed"}]}, "structures": {"about": "Positions in Å of the reacting groups and the atoms that hold them, with the vacuum along +z. The minima and saddles are r²SCAN+rVV10's. The slab is periodic in its plane, so two bonded atoms may be printed a cell apart.", "the path's start": "Ag49 -0.02 6.65 13.04; Ag50 -1.45 9.16 13.04; Ag53 2.88 6.66 13.04; Ag54 1.44 9.17 13.04; Ag58 4.32 9.16 13.04; Br65 0.35 8.11 16.26; H66 -0.17 8.42 14.93", "the saddle": "Ag49 -0.05 6.62 13.02; Ag50 -1.43 9.15 13.09; Ag53 2.89 6.66 13.05; Ag54 1.45 9.21 13.02; Ag58 4.33 9.16 13.03; Br65 0.98 7.75 15.63; H66 -0.05 8.35 14.34", "the path's end": "Ag49 -0.03 6.63 13.08; Ag50 -1.48 9.17 13.09; Ag53 2.88 6.58 13.04; Ag54 1.41 9.19 13.15; Ag58 4.37 9.21 13.04; Br65 3.20 8.16 15.22; H66 -0.12 8.30 14.01"}, "run_times": ["search for the step's paths with the learned potential PET-MAD and D3(BJ) (66 atoms): 351 s on 16 vCPUs (AMD EPYC).", "starts for a second search with the learned potential PET-MAD and D3(BJ) (66 atoms): 176 s on 8 vCPUs (AMD EPYC).", "searches for saddles and their ends with a learned potential, and not DFT (66 atoms): 14 s on one shared H100.", "single points on a second search's paths with the learned potential PET-MAD and D3(BJ) (66 atoms): 42 s on 4 vCPUs (AMD EPYC).", "r²SCAN+rVV10 relaxation, with the learned potential PET-MAD choosing the steps, 6 runs (64 to 66 atoms): 142 to 199 s each on 16 vCPUs (AMD EPYC, AMD EPYC 9755, Intel Xeon 6975P-C).", "r²SCAN+rVV10 single point, with a search for lower electronic states, 9 runs (64 to 66 atoms): 644 to 1,074 s each on 16 vCPUs (AMD EPYC, AMD EPYC 9755, Intel Xeon, Intel Xeon 6975P-C).", "r²SCAN+rVV10 relaxation of a molecule in the DFT code, with the learned potential PET-MAD choosing the steps (2 atoms): 11 s on 8 vCPUs (AMD EPYC).", "r²SCAN+rVV10 single point of a molecule in the DFT code, with a search for lower electronic states (2 atoms): 13 s on 8 vCPUs (AMD EPYC).", "r²SCAN+rVV10 search for saddles and their ends in the DFT code, with the learned potential PET-MAD choosing the steps (66 atoms): 2,784 s on 16 vCPUs (AMD EPYC).", "rev-vdW-DF2 single point, with a search for lower electronic states, 2 runs (64 to 66 atoms): 504 to 706 s each on 16 vCPUs (AMD EPYC, Intel Xeon 6975P-C).", "RPBE single point, with a search for lower electronic states, 2 runs (64 to 66 atoms): 471 to 564 s each on 16 vCPUs (Intel Xeon 6975P-C, Intel Xeon Platinum 8488C).", "rev-vdW-DF2 single point of a molecule in the DFT code, with a search for lower electronic states (2 atoms): 11 s on 8 vCPUs (AMD EPYC).", "RPBE single point of a molecule in the DFT code, with a search for lower electronic states (2 atoms): 6 s on 8 vCPUs (AMD EPYC).", "rev-vdW-DF2 single points on 3 structures in the DFT code, with a search for lower electronic states (66 atoms): 1,084 s on 16 vCPUs (Intel Xeon).", "RPBE single points on 3 structures in the DFT code, with a search for lower electronic states (66 atoms): 1,124 s on 16 vCPUs (AMD EPYC).", "r²SCAN+rVV10 force constants by finite differences in the DFT code, 4 runs (64 to 66 atoms): 879 to 2,963 s each on 16 vCPUs (AMD EPYC, Intel Xeon).", "r²SCAN+rVV10 force constants by finite differences in the DFT code (2 atoms): 19 s on 8 vCPUs (AMD EPYC)."]}